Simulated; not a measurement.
{"material": "HfO2 with La on 12.5% of the cation sites and compensating vacancies on 3.12% of the O sites, with the dopants filling adjacent cation planes in turn, normal to the polar phase's b axis, stress-free", "series": ["HfO2 with 4 La on cation sites and 2 anion vacancies, in a cell of 32 formula units, stress-free: the dopants' arrangement changes", "HfO2 with 4 X on cation sites and 2 anion vacancies, in a cell of 32 formula units, with the dopants filling adjacent cation planes in turn, normal to the polar phase's b axis, stress-free: the element X changes", "HfO2 with 2n La on cation sites and n anion vacancies, in a cell of 32 formula units, with the dopants filling adjacent cation planes in turn, normal to the polar phase's b axis, stress-free: the number n changes"], "method": "Plane-wave PAW DFT in our DFT code, with static nuclei, in a neutral periodic cell of 32 formula units, Hf28La4O62. Structures were searched with the learned potential PET-MAD, which also proposed the steps, and relaxed on r²SCAN+rVV10's forces at the k-point (¼, ¼, ¼). Values in r²SCAN, PBEsol and LDA are each relaxed again in that functional, on its own lattice, and HSE06's are single points on the r²SCAN+rVV10 structures. Energies, gaps and charges are taken on four k-points that include Γ, after a search for lower electronic states, which also tries spin in the main method, and in the others if the gap is narrow. A gap is between the last filled and the first empty level there, a defect's included. The smooth cutoff is centred at 570 eV, or 510 eV in HSE06. The cell's edges are free and its angles held. The polar phase's long axis is a, its polar and spacer layers alternate along b, and its polar axis is c. Space groups are those of the pure oxides. The starting state was tested for a plateau by relaxing its atoms further, towards 0.001 eV/Å, and then its cell if they moved, and any fall of over 0.5 meV per formula unit was kept. The reversed states and any minimum on a route weren't tested so. Coordinations are Hoppe's effective ones, with their weighted bond lengths. The dopants' and vacancies' sites aren't searched again in the reversed state, so it can differ in energy. Uniform reversal is a climbing elastic band on which the rows of anions along c are held in step, as is the ions' net shift along a and b. The atoms are otherwise free. A barrier is its top over the starting state. That top wasn't tested for a second unstable direction, so a lower way may lie beside it. The polarisation is half the charge that a reversal moves along c, by Berry phases. Those phases, and the images' and the reversed state's energies, are at (¼, ¼, ¼). The steepest slope is the field along c at which the band's own path would run downhill throughout. Nothing is relaxed in a field, so it only estimates the intrinsic coercive field. Real films switch by nuclei and moving walls, at lower fields. The free path holds no atoms, and its barrier depends on the cell's size. It was searched with PET-MAD, on which its way between the saddles rests. The other methods have only the saddle that is highest in the main one.", "known_errors": ["The checks against measurements give mean differences, for r²SCAN+rVV10 unless another method is named. Our marks were set beforehand. A value's is in brackets, and changes between compositions or stresses have to be within 50% of their size, with 80% going the right way.", "The polarisation by the tetragonal route, against spontaneous ones inferred from Y-doped HfO2 films: 12% off on 3 values (mark 20%). This met our marks.", "That polarisation, against √3 times the remanent one of (111) HfO2 films with Ce, Y or Zr: 2.1 times as large on 5 values (mark 20%); the changes are 46% off; 2 of 2 go the right way. This missed our marks. A remanent value counts only the part of a film that is polar and switches.", "The steepest slope of a uniform reversal's energy against its polarisation, on the route where it's least, against the coercive fields along c of (111) HfO2 films with Ce, Y or Zr: 7.7 times as large on 5 values (mark 50%). This missed our marks. Films switch by nuclei and moving walls.", "Barriers have no measured values. Other dopants weren't checked, nor the effects of vacancies or strain.", "VASP's r²SCAN+rVV10 differs by 4% on 22 barriers (of 74 meV per formula unit on average).", "In undoped crystals, on 24 barriers (of 106 meV per formula unit on average), the differences from the RPA are 5% for r²SCAN+rVV10, 7% for r²SCAN, 5% for PBEsol, 9% for LDA and 12% for HSE06.", "The free path is searched twice, the second time harder, and the lower sound one is kept. ", "Our DFT code warns that the Berry phases' mesh is coarse, but 2×2×4 k-points changed 15 polarisations by 0.3% at most.", "Another quasi-random arrangement of the dopants changed 48 uniform barriers by 11% on average, and 37 meV per formula unit at most."], "doubts": ["Some of these results are doubtful; see the notes after them."], "starting_state": {"r²SCAN+rVV10": {"a_b_c_A": [5.272, 5.109, 5.123], "volume_per_cation_site_A3": 34.49, "by_element": {"La": {"coordination": 6.8, "bond_A": 2.392, "bader_charge_e": 2.13}, "Hf": {"coordination": 6.5, "bond_A": 2.13, "bader_charge_e": 2.72}, "O": {"coordination": 3.3, "bond_A": 2.143, "bader_charge_e": -1.36}}, "mean_anion_shifts_from_fluorite_A": {"tetragonal_along_a": 0.322, "polar_along_c": 0.256, "antipolar_along_c": 0.259}}, "gap_eV": {"r²SCAN+rVV10": 3.8, "HSE06": 4.97}}, "uniform_reversal": {"by the tetragonal structure": {"motion": "The threefold oxygens go back through their fluorite sites, and the same layers end polar.", "no_band_to_a_reversed_state": "In r²SCAN+rVV10 the reversed state distorted past our own limits for counting it as that phase, or changed its variant. It ended 0.28 Å rms from the pure polar phase, with 4 atoms over 0.7 Å from its sites, and 25% of the way to the antipolar phase."}, "with the layers changing roles": {"motion": "The spacer layers turn polar as the polar ones turn into spacers. Halfway is the Pbcn structure, or the tetragonal one where the antipolar shift vanishes.", "barrier_meV_per_formula_unit": {"r²SCAN+rVV10": 88.9, "r²SCAN": 63.1, "PBEsol": 56.5, "LDA": 58.8, "HSE06": 54.5}, "HSE06_along_the_band": {"about": "The r²SCAN+rVV10 top is image 6, where the start is 0. HSE06 was run on each inner image whose r²SCAN+rVV10 energy over the start is positive and exceeds 80% of HSE06's at that top, and its highest counts as its top. Its own path wasn't relaxed.", "energy_by_image_meV_per_formula_unit": {"2": 21.1, "3": 35.9, "4": 41.2, "5": 37.9, "6": 33.3, "7": 37.1, "8": 37.0, "9": 54.5, "10": 45.5, "11": 29.2}}, "polarisation_uC_per_cm2": {"r²SCAN+rVV10": 40.5, "r²SCAN": 38.6, "PBEsol": 40.3, "LDA": 42.3}, "steepest_slope_as_a_field_there_and_back_MV_per_cm": {"r²SCAN+rVV10": [14.7, 10.0], "r²SCAN": [12.8, 8.1], "PBEsol": [10.5, 8.0], "LDA": [11.4, 8.3]}, "reversed_state's_energy_meV_per_formula_unit": {"r²SCAN+rVV10": 31.5, "r²SCAN": 27.8, "PBEsol": 29.7, "LDA": 33.8}, "antipolar_shift_near_halfway_A": {"r²SCAN+rVV10": 0.27, "r²SCAN": 0.31, "PBEsol": 0.15, "LDA": 0.15}, "r²SCAN+rVV10": {"anions'_mean_travel_against_the_cations_A": 0.464, "effective_charge_of_an_anion_over_that_travel_e": -1.94, "images": {"charge_switched_uC_per_cm2": [0.0, 8.2, 17.1, 25.9, 33.1, 37.9, 39.5, 39.1, 39.2, 47.1, 60.0, 72.2, 81.0], "energy_meV_per_formula_unit": [0.0, 11.4, 37.6, 63.5, 80.2, 86.5, 89.1, 87.1, 87.2, 84.1, 65.4, 41.1, 31.5], "largest_force_left_eV_per_A": 0.07}}, "top": {"r²SCAN+rVV10": {"a_b_c_A": [5.667, 5.043, 5.229], "volume_per_cation_site_A3": 37.36, "by_element": {"La": {"coordination": 6.0, "bond_A": 2.382, "bader_charge_e": 2.15}, "Hf": {"coordination": 5.6, "bond_A": 2.078, "bader_charge_e": 2.72}, "O": {"coordination": 2.8, "bond_A": 2.092, "bader_charge_e": -1.37}}, "mean_anion_shifts_from_fluorite_A": {"tetragonal_along_a": 0.521, "polar_along_c": 0.035, "antipolar_along_c": 0.361}}, "gap_eV": {"r²SCAN+rVV10": 3.84, "HSE06": 4.89}}}, "across the cation planes": {"motion": "The threefold oxygens go on through a plane of cations, by the Pbcm structure. That moves charge the opposite way to the other two routes.", "barrier_meV_per_formula_unit": {"r²SCAN+rVV10": 134.1, "r²SCAN": 141.5, "PBEsol": 134.6, "LDA": 135.0, "HSE06": 157.2}, "polarisation_uC_per_cm2": {"r²SCAN+rVV10": 65.0, "r²SCAN": 67.0, "PBEsol": 65.5, "LDA": 64.7}, "steepest_slope_as_a_field_there_and_back_MV_per_cm": {"r²SCAN+rVV10": [20.5, 15.3], "r²SCAN": [19.1, 16.3], "PBEsol": [20.7, 16.0], "LDA": [23.9, 16.0]}, "reversed_state's_energy_meV_per_formula_unit": {"r²SCAN+rVV10": 11.9, "r²SCAN": 10.3, "PBEsol": 14.3, "LDA": 17.3}, "r²SCAN+rVV10": {"anions'_mean_travel_against_the_cations_A": 0.706, "effective_charge_of_an_anion_over_that_travel_e": -2.04, "images": {"charge_switched_uC_per_cm2": [0.0, 5.7, 10.8, 21.2, 33.0, 45.4, 58.4, 70.8, 85.9, 98.8, 110.5, 121.4, 130.0], "energy_meV_per_formula_unit": [0.0, 23.2, 37.7, 71.6, 106.2, 128.5, 132.0, 134.0, 123.3, 96.8, 61.8, 26.0, 11.9], "largest_force_left_eV_per_A": 0.04}}, "top": {"r²SCAN+rVV10": {"a_b_c_A": [5.31, 4.99, 5.147], "volume_per_cation_site_A3": 34.1, "by_element": {"La": {"coordination": 6.8, "bond_A": 2.43, "bader_charge_e": 2.14}, "Hf": {"coordination": 6.1, "bond_A": 2.112, "bader_charge_e": 2.7}, "O": {"coordination": 3.0, "bond_A": 2.116, "bader_charge_e": -1.36}}, "mean_anion_shifts_from_fluorite_A": {"tetragonal_along_a": 0.307, "polar_along_c": 0.643, "antipolar_along_c": 0.637}}, "gap_eV": {"r²SCAN+rVV10": 3.83, "HSE06": 4.86}}}}, "easiest_uniform_route": {"r²SCAN+rVV10": "with the layers changing roles", "r²SCAN": "with the layers changing roles", "PBEsol": "with the layers changing roles", "LDA": "with the layers changing roles", "HSE06": "with the layers changing roles"}, "lowest_free_path_found": {"search": "PET-MAD relaxed 10 paths, towards 2 reversed states. The one that was kept, by its r²SCAN+rVV10 top, began as the route across the cation planes, taken by single rows of oxygen. It has 5 high summits in PET-MAD, of which r²SCAN+rVV10 refined 1.", "barrier_meV_per_formula_unit": {"r²SCAN+rVV10": 50.5, "r²SCAN": 48.6, "PBEsol": 46.5, "LDA": 50.2, "HSE06": 53.3}, "PET-MAD": {"deepest_well_on_the_way_under_both_polar_states_meV_per_formula_unit": 11}, "r²SCAN+rVV10": {"barrier_eV_per_cell": 1.62, "barrier_over_the_lowest_uniform_one": 0.57, "rows_of_oxygen_at_the_top": {"under a fifth of the way": 4, "on their way": 4, "over four fifths of the way": 0}}, "top": {"r²SCAN+rVV10": {"a_b_c_A": [5.265, 5.076, 5.175], "volume_per_cation_site_A3": 34.57, "by_element": {"La": {"coordination": 6.7, "bond_A": 2.396, "bader_charge_e": 2.13}, "Hf": {"coordination": 6.4, "bond_A": 2.124, "bader_charge_e": 2.71}, "O": {"coordination": 3.2, "bond_A": 2.135, "bader_charge_e": -1.36}}, "mean_anion_shifts_from_fluorite_A": {"tetragonal_along_a": 0.309, "polar_along_c": 0.416, "antipolar_along_c": 0.416}}, "gap_eV": {"r²SCAN+rVV10": 3.69, "HSE06": 4.86}}}, "changes": {"from": "HfO2 with La on 12.5% of the cation sites and compensating vacancies on 3.12% of the O sites, stress-free", "the barrier to uniform reversal across the cation planes, in meV per formula unit": {"r²SCAN+rVV10": -50.8, "r²SCAN": -47.1, "PBEsol": -43.6, "LDA": -50.1, "HSE06": -43.2, "methods_agree_on_the_sign": "yes", "note": "The other case's record lists a doubt on this."}, "the barrier on the lowest free path found, in meV per formula unit": {"r²SCAN+rVV10": -38.3, "r²SCAN": -38.2, "PBEsol": -38.0, "LDA": -41.9, "HSE06": -34.7, "methods_agree_on_the_sign": "yes", "note": "The other case's record lists a doubt on this."}, "the polarisation that reverses across the cation planes, in μC/cm²": {"r²SCAN+rVV10": -9.2, "r²SCAN": -7.9, "PBEsol": -9.0, "LDA": -10.3, "methods_agree_on_the_sign": "yes", "note": "The other case's record lists a doubt on this."}}, "r²SCAN+rVV10_structure_at_the_top_with_the_layers_changing_roles": {"cell_A": [[11.334, 0.0, 0.0], [0.0, 10.086, 0.0], [0.0, 0.0, 10.458]], "fractional_positions": {"La": "0.0164 0.0100 0.0145; 0.0053 0.0099 0.4917; 0.2384 0.0108 0.7579; 0.7460 0.0020 0.7612", "Hf": "0.9698 0.2683 0.2721; 0.9698 0.2610 0.7713; 0.0445 0.4972 0.0134; 0.0352 0.5037 0.5195; 0.9790 0.7299 0.2437; 0.9465 0.7150 0.7758; 0.2234 0.0038 0.2661; 0.2891 0.2556 0.0193; 0.2783 0.2497 0.5118; 0.2238 0.5043 0.2657; 0.2246 0.5045 0.7604; 0.2828 0.7562 0.0098; 0.2876 0.7469 0.5065; 0.5306 0.0090 0.0082; 0.5332 0.0022 0.5177; 0.4729 0.2513 0.2670; 0.4714 0.2507 0.7649; 0.5296 0.5028 0.0185; 0.5279 0.5014 0.5114; 0.4730 0.7559 0.2589; 0.4700 0.7466 0.7592; 0.7191 0.0105 0.2627; 0.7839 0.2631 0.0264; 0.7767 0.2573 0.5220; 0.7161 0.5094 0.2688; 0.7060 0.4939 0.7687; 0.7732 0.7569 0.0230; 0.7676 0.7354 0.5191", "O": "0.1934 0.1149 0.1071; 0.0856 0.1357 0.3355; 0.1553 0.1350 0.5889; 0.0868 0.1454 0.8525; 0.0795 0.3955 0.1805; 0.1803 0.3986 0.4305; 0.0735 0.4006 0.6825; 0.1872 0.4004 0.9317; 0.1706 0.6280 0.1150; 0.0787 0.6195 0.3613; 0.1688 0.6285 0.6087; 0.0753 0.6105 0.8534; 0.0709 0.8912 0.2138; 0.1848 0.8922 0.4376; 0.1651 0.8661 0.9203; 0.4338 0.1480 0.1064; 0.3309 0.1395 0.3535; 0.4140 0.1270 0.6097; 0.3468 0.1485 0.8706; 0.3303 0.3707 0.1799; 0.4288 0.3617 0.4286; 0.3196 0.3566 0.6781; 0.4308 0.3716 0.9242; 0.4257 0.6410 0.1029; 0.3355 0.6334 0.3503; 0.4184 0.6208 0.6074; 0.3248 0.6395 0.8537; 0.3267 0.8658 0.1748; 0.4339 0.8615 0.4222; 0.3369 0.8439 0.6628; 0.4220 0.8704 0.9174; 0.6750 0.1219 0.1050; 0.5780 0.1132 0.3523; 0.6569 0.1333 0.5949; 0.5791 0.1233 0.8579; 0.5781 0.3957 0.1838; 0.6782 0.3982 0.4280; 0.5690 0.3928 0.6735; 0.6734 0.3916 0.9316; 0.6706 0.6225 0.1143; 0.5845 0.6307 0.3668; 0.6621 0.6198 0.6170; 0.5708 0.6142 0.8615; 0.5766 0.8982 0.1839; 0.6979 0.8990 0.4356; 0.5786 0.8781 0.6669; 0.6655 0.8854 0.9461; 0.9078 0.1575 0.1316; 0.8340 0.1330 0.3709; 0.9015 0.1419 0.6289; 0.8472 0.1495 0.8847; 0.8275 0.3868 0.1813; 0.9260 0.3686 0.4358; 0.8141 0.3655 0.6827; 0.9276 0.3785 0.9295; 0.9275 0.6371 0.0920; 0.8358 0.6526 0.3610; 0.9078 0.6108 0.6127; 0.8112 0.6301 0.8626; 0.8298 0.8608 0.1902; 0.8751 0.8515 0.6388; 0.8998 0.8528 0.9079"}}, "notes_on_the_results": {"doubts": ["In r²SCAN+rVV10 the band with the layers changing roles turns sharply at its highest image, which thus wasn't climbing when the band ended. So that barrier is only that image's height, and may be no saddle's.", "On the route across the cation planes, in r²SCAN+rVV10, r²SCAN, PBEsol and LDA, an atom ends on another site than its own, as when it fills a vacancy. That hop is part of the route's energies and of the charge that it moves."]}, "run_times": ["tighter r²SCAN+rVV10 relaxations of the phases in our DFT code, 5 runs (94 atoms): 66 to 127 s each on 8 vCPUs (AMD EPYC 9755).", "one route's r²SCAN+rVV10 relaxations and elastic bands in our DFT code, with starts and steps from PET-MAD, 3 runs (94 atoms): 808 to 998 s each on 8 vCPUs (AMD EPYC 9755, Intel Xeon 6975P-C).", "a search for paths with PET-MAD, and its r²SCAN+rVV10 saddles in our DFT code, 4 runs (94 atoms): 620 to 1,193 s each on 16 vCPUs (AMD EPYC, Intel Xeon 6975P-C).", "r²SCAN+rVV10 single points in our DFT code, with a search for lower electronic states and Bader charges (94 atoms): 1,399 s on 8 vCPUs (AMD EPYC).", "the phases, bands and saddle relaxed again in r²SCAN, in our DFT code, with steps from PET-MAD (94 atoms): 1,395 s on 8 vCPUs (AMD EPYC).", "tighter r²SCAN relaxations of the phases in our DFT code (94 atoms): 290 s on 8 vCPUs (AMD EPYC).", "r²SCAN single points in our DFT code, with a search for lower electronic states (94 atoms): 1,313 s on 8 vCPUs (AMD EPYC 9755).", "the phases, bands and saddle relaxed again in PBEsol, in our DFT code, with steps from PET-MAD (94 atoms): 2,048 s on 8 vCPUs (AMD EPYC).", "tighter PBEsol relaxations of the phases in our DFT code (94 atoms): 377 s on 8 vCPUs (AMD EPYC 9755).", "PBEsol single points in our DFT code, with a search for lower electronic states (94 atoms): 241 s on 8 vCPUs (AMD EPYC 9755).", "the phases, bands and saddle relaxed again in LDA, in our DFT code, with steps from PET-MAD (94 atoms): 2,033 s on 8 vCPUs (AMD EPYC).", "tighter LDA relaxations of the phases in our DFT code (94 atoms): 214 s on 8 vCPUs (AMD EPYC 9755).", "LDA single points in our DFT code, with a search for lower electronic states (94 atoms): 193 s on 8 vCPUs (AMD EPYC 9755).", "HSE06 single points in our DFT code, with a search for lower electronic states, 2 runs (94 atoms): 75 to 91 s each on one H100.", "r²SCAN+rVV10 single points in our DFT code, with a search for lower electronic states and Berry phases (94 atoms): 1,753 s on 8 vCPUs (AMD EPYC 9755).", "r²SCAN single points in our DFT code, with a search for lower electronic states and Berry phases (94 atoms): 2,216 s on 8 vCPUs (AMD EPYC 9755).", "PBEsol single points in our DFT code, with a search for lower electronic states and Berry phases (94 atoms): 846 s on 8 vCPUs (AMD EPYC 9755).", "LDA single points in our DFT code, with a search for lower electronic states and Berry phases (94 atoms): 707 s on 8 vCPUs (AMD EPYC 9755)."]}